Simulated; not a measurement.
{"series": "The residual resistivity of metals with Pt on sites of the host, about 12 for each 100 of all the crystal's sites", "what_changes": "the host", "about": "These values are gathered from the members' own records, and the series may have further members that aren't given here. A pair of members is compared in the methods that have both. The methods disagree on it if two put it in opposite orders, each by more than any stated margin, and it's otherwise too close to tell if one is within that margin. Signs are counted likewise. A percentage is null where the mean size is within the margin. Agreement between methods doesn't show that they're right.", "quantities": [{"quantity": "the residual resistivity, in µΩ·cm", "methods_and_checks": ["The Kubo–Greenwood formula on plane-wave DFT in VASP, with our own extrapolation from an added scattering rate η to none, in three random supercells of about 200 sites, with their atoms at rest after relaxations by a learned potential and then PBEsol. The cells' scatter leaves a value unsure by several per cent or more, in all the methods alike, so close members' order is unsure. We didn't calculate whether a crystal would hold so much disorder. We compared about 680 of our results with about 3 defects for each 100 sites, in PBEsol, with the dilute limit by another method and program, which they needn't match exactly. In hosts with ample carriers, about 530 defects with no spin gave a median of 0.99 times that limit, with four fifths between 0.78 and 1.22 times, and all between 0.3 and 2.5. Another 70 weak scatterers, whose limit is under 5 µΩ·cm, gave 0.8 to 2.3 times, and 34 that were run with spin 0.2 to 1.9. In semimetals and other hosts with few carriers, 46 gave 0.1 to 3.3 times. That leaves out the cases that we call unresolved and ten whose guests lay in another place, and no larger amount was compared. The functionals share these errors, so their spread is no bound on them. This method narrowly passed its lab check on crystals. r²SCAN (or PBEsol, for three with moments) was off by a factor of 1.32 on average, where our limit for passing is 1.35, against the measured residual resistivities of 21 crystals with 2 to 26% of vacancies or solutes. It gave 0.6 to 1.3 times the measured value, but 3.5 times for one nitride whose perfect crystal is unstable. It put in the right order all ten pairs that differ only in amount, and whose measured values differ by over 20%. None had interstitials or exchanged atoms, and none was of NiAl, TiN, Ru, Mo, Rh or Ir."], "members": [{"member": "Cu (fcc), with 12.0 for each 100 of all its sites", "note": "Spin–orbit coupling, which these values lack, raised the resistivity of a lone defect of their sort by 16% in our other runs.", "r²SCAN": 16.6, "PBEsol": 17.2, "LDA": 17.3}, {"member": "Al (fcc), with 12.0 for each 100 of all its sites", "r²SCAN": 37.5, "PBEsol": 34.5, "LDA": 33.7}, {"member": "Mo (bcc), with 12.0 for each 100 of all its sites", "r²SCAN": 55.7, "PBEsol": 55.0, "LDA": 54.3}, {"member": "Ru (hcp), with 12.0 for each 100 of all its sites", "r²SCAN": 15.9, "PBEsol": 15.7, "LDA": 15.4}, {"member": "W (bcc), with 12.0 for each 100 of all its sites", "r²SCAN": 70.3, "PBEsol": 66.8, "LDA": 63.8}], "agreement": {"margin": 2.0, "all methods": {"on_each_member's_sign": {"agree": 5, "disagree": 0}, "on_each_pair's_order": {"agree": 9, "disagree": 0, "too_close_to_tell": 1}}, "PBEsol against r²SCAN": {"on_each_member's_sign": {"agree": 5, "disagree": 0}, "on_each_pair's_order": {"agree": 9, "disagree": 0, "too_close_to_tell": 1}, "mean_difference": -1.36, "mean_absolute_difference_as_percent_of_the_mean_size": 4.1, "mean_absolute_difference_in_changes_between_members_as_percent_of_their_mean_size": 7.4}, "LDA against r²SCAN": {"on_each_member's_sign": {"agree": 5, "disagree": 0}, "on_each_pair's_order": {"agree": 9, "disagree": 0, "too_close_to_tell": 1}, "mean_difference": -2.3, "mean_absolute_difference_as_percent_of_the_mean_size": 6.6, "mean_absolute_difference_in_changes_between_members_as_percent_of_their_mean_size": 12.0}}}]}